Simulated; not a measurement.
{"formula": "Gd4GaSbS9", "space_group": "Aea2", "property": "relaxed structure and ground state", "method": {"name": "PBE0", "program": "dft", "in_general": "The crystal is relaxed with density functional theory in a plane-wave PAW code, using PBE0, a hybrid functional with a quarter of exact exchange, with spin. DFT starts from a learned potential's guess (PET-MAD or PET-OMat) where that lies near the starting structure, and from the starting structure too where the guess goes far. A few collinear magnetic orders are tried wherever a moment survives, and the relaxation keeps the starting symmetry unless such an order lowers it. All this is at 0 K, for perfectly ordered crystals, without zero-point energy, spin–orbit coupling, a Hubbard U or long-range dispersion forces. Here r²SCAN relaxes each crystal first and searches its magnetic orders. PBE0 then relaxes it again on a coarser k-mesh, and its energy is corrected to the usual mesh by the change that r²SCAN shows between the two. In HSE06, where we tested it, that leaves an error of about 2 meV per atom in an insulator, and up to 20 in a metal. Where both functionals give a crystal no moments and a gap of over 0.15 eV, and r²SCAN shows that the coarser mesh displaces its structure, that is corrected in the same way."}, "structure": {"cell": {"a": 13.581, "b": 13.976, "c": 14.255}, "sites": [["Gd", "8b", 0.0995, 0.1717, 0], ["Gd", "8b", 0.1043, 0.1104, 0.4521], ["Gd", "8b", 0.1856, 0.1663, 0.7187], ["Gd", "8b", 0.1878, 0.3907, 0.4916], ["Ga", "8b", 0.0908, 0.3949, 0.2273], ["Sb", "8b", 0.114, 0.4213, 0.7652], ["S", "4a", 0, 0, 0.0072], ["S", "4a", 0, 0, 0.6365], ["S", "8b", 0.0116, 0.1928, 0.8197], ["S", "8b", 0.0699, 0.2541, 0.5751], ["S", "8b", 0.081, 0.0926, 0.2565], ["S", "8b", 0.0999, 0.4101, 0.9356], ["S", "8b", 0.1881, 0.3018, 0.1326], ["S", "8b", 0.1985, 0.4857, 0.3145], ["S", "8b", 0.2453, 0.233, 0.3867], ["S", "8b", 0.2467, 0.0583, 0.0711]], "relaxed_in": "PBE0", "starting_structure": "a measured one from the Crystallography Open Database", "before_relaxation": {"space_group": "Aea2", "cell": {"a": 13.573, "b": 13.896, "c": 14.098}, "sites": [["Gd", "8b", 0.101, 0.172, 0], ["Gd", "8b", 0.1039, 0.1115, 0.4466], ["Gd", "8b", 0.1817, 0.1657, 0.7164], ["Gd", "8b", 0.1859, 0.3907, 0.4893], ["Ga", "8b", 0.0923, 0.3948, 0.2267], ["Sb", "8b", 0.1127, 0.4204, 0.7597], ["S", "4a", 0, 0, 0.0077], ["S", "4a", 0, 0, 0.6365], ["S", "8b", 0.0072, 0.1948, 0.8212], ["S", "8b", 0.0677, 0.253, 0.5746], ["S", "8b", 0.0815, 0.0936, 0.2481], ["S", "8b", 0.0994, 0.41, 0.9325], ["S", "8b", 0.19, 0.3021, 0.1313], ["S", "8b", 0.1973, 0.4885, 0.314], ["S", "8b", 0.2459, 0.2342, 0.3832], ["S", "8b", 0.249, 0.0572, 0.0691]]}}, "values": {"volume_Å3_per_atom": 22.55, "density_g_per_cm3": 5.45, "formation_energy_eV_per_atom": -1.726, "band_gap_eV": 3.82, "least_direct_gap_eV": 3.87, "magnetic_order": "antiferromagnetic", "net_spin_moment_μB_per_formula_unit": 0.0, "largest_atomic_spin_moment_μB": 6.99}, "measured": ["Measured at an unlisted temperature: a = 13.573 Å, b = 13.896 Å and c = 14.098 Å (Chen et al., Journal of the American Chemical Society, 2011; COD 4105841). The relaxed volume is 1.8% larger. In the measured cell, the relaxed fractional coordinates put every atom within 0.09 Å of its measured place."], "notes_on_the_results": {"notes": ["Relaxed Gd₄GaSbS₉: space group Aea2, 60 atoms in the primitive cell, 22.55 Å³ per atom, 5.45 g/cm³", "Neighbours: Gd1 has 7 S (6 at 2.74 to 2.89 and 1 at 3.46 Å) [1 more S at 3.83 Å]. Gd2 has 7 S (6 at 2.71 to 2.82 and 1 at 3.36 Å) [2 more S at 3.69 to 3.75 Å]. Gd3 has 8 S (6 at 2.73 to 2.88 and 2 at 3.38 to 3.62 Å). Gd4 has 7 S at 2.72 to 3.00 Å [1 more S at 3.83 Å]. Ga has 4 S at 2.27 to 2.31 Å [GaS₄ tetrahedron, angles 105 to 113°]. Sb has 4 S (2 at 2.44, 1 at 2.66 and 1 at 2.79 Å) [SbS₄, all to one side, with angles of 81 to 161°]. S1 has 4 Gd (2 at 2.76 and 2 at 2.98 Å). S2 has 2 Ga at 2.31 Å (112° apart) and 4 Gd (2 at 3.36 and 2 at 3.62 Å). S3 has 1 Ga at 2.27 Å and 2 Gd at 2.79 and 2.85 Å. S4 and S9 have 4 Gd at 2.71 to 2.86 Å. S5 has 2 Sb at 2.44 and 2.66 Å and 2 Gd at 2.82 and 3.38 Å. S6 has 1 Sb at 2.44 Å and 4 Gd (3 at 2.80 to 3.00 and 1 at 3.46 Å). S7 has 1 Ga at 2.29 Å and 3 Gd (1 at 2.84, 1 at 2.89 and 1 at 2.90 Å). S8 has 1 Ga at 2.30 Å, 1 Sb at 2.79 Å and 2 Gd at 2.86 and 2.88 Å. S10 has 4 Gd (1 at 2.72, 1 at 2.74 and 2 at 2.75 Å). The shortest Gd–Sb distance is 3.75 Å, Sb–Sb 3.80 Å, Ga–Ga 3.84 Å, Gd–Ga 3.85 Å and Gd–Gd 4.00 Å.", "Formation energy: −1.726 eV per atom, from ferromagnetic hcp Gd (space group P6_3/mmc), α-Ga (space group Cmce), rhombohedral Sb (space group R-3m) and orthorhombic S₈ (space group Fddd).", "Magnetism: undecided, since the lowest states are too close to rank with confidence. One has a net moment of 3.5 μB per formula unit, and the results here are for another, which is antiferromagnetic, with no net moment. That doubt is from r²SCAN's search. Spins are opposed in all of the Gd1–Gd4 pairs at 4.00 Å and in all of the Gd2–Gd3 pairs at 4.03 Å. The pairs that S bridges at over 140° are Gd–S–Gd at 5.28 to 6.86 Å (142 to 176°), all opposed; Gd–S–Gd at 5.47 Å (146 to 155°), half opposed; and Gd–S–Gd at 6.70 Å (147°), all parallel. The moments within atomic spheres, whose radii are about 0.4 of each atom's shortest bond and so grow with it, are Gd1 ±6.99, Gd2 ±6.98, Gd3 ±6.99, Gd4 ±6.99 μB. r²SCAN searched the magnetic orders from 87 collinear starts, and its best with opposed spins was then relaxed in PBE0, as were parallel spins. In PBE0 it lies 1.2 meV per Gd below them. In r²SCAN itself, the best order with opposed spins lies 2.0 meV per Gd below parallel spins.", "r²SCAN had relaxed the crystal to 22.54 Å³ per atom.", "Band gap (PBE0): 3.82 eV, indirect, from a point near k = (0.36, 0.01, 0) to the zone-boundary point k = (0, 0, 1). The least direct gap is 3.87 eV, at a point near k = (0.36, 0.01, 0). On this structure r²SCAN's gap is 2.50 eV, and its least direct gap is 2.56 eV. Here k is in the reciprocal axes of the conventional cell."]}, "run_times": {"this_calculation": ["The learned potential PET-OMat, first guess at the structure, which DFT may not use (60 atoms): 10 s on 4 vCPUs (Intel Xeon).", "r²SCAN single point, 94 runs (60 atoms, spin-polarised): from 13 s (4 k-points, light settings) to 3.8 min (32 k-points) on 16 vCPUs, summing to 53 min.", "r²SCAN single point, 2 runs (60 atoms, 2 k-points, spin-polarised): 39 s each on 4 vCPUs (AMD EPYC).", "r²SCAN relaxation (60 atoms, 8 k-points, spin-polarised, 7 steps): 1.9 min on 16 vCPUs (AMD EPYC).", "PBE0 single point, 2 runs (60 atoms, 2 k-points, spin-polarised): 74 to 86 s each on 32 vCPUs.", "PBEsol+U single point, 2 runs (60 atoms, 4 k-points, spin-polarised): 38 to 39 s each on 4 vCPUs (AMD EPYC).", "PBE0 single point, 2 runs (60 atoms, 2 k-points, spin-polarised): 15 to 24 min each on 32 vCPUs.", "PBE0 relaxation, 2 runs (60 atoms, 2 k-points, spin-polarised, 5 steps): 2.0 to 3.0 min each on 32 vCPUs (AMD EPYC).", "r²SCAN single point with band energies, 3 runs (60 atoms, 32 k-points, spin-polarised): from 3.6 min (bands at 30 k-points) to 4.6 min (bands at 42 k-points) on 16 vCPUs (AMD EPYC), summing to 12 min.", "PBE0 single point with band energies (60 atoms, 4 k-points, bands at 2 k-points, spin-polarised): 5.2 min on 32 vCPUs (Intel Xeon).", "Together these used 46 vCPU-hours."]}}